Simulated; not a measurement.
{"series": "A molecule breaks one of a surface atom's bonds (the etchant: H₂O; the proton's relay: H₂O; the surface: Si(100)-(2×1), with one NH₂ and one H on each dimer, and every NH₂ on the same side of the row; the site: 1; the atom's end groups: (NH₂); the atom's bonds to the solid: 3; the kind of bond: one to the solid)", "what_changes": "the bond", "about": "These values are gathered from the members' own records, and the series may have further members that aren't given here. A pair of members is compared in the methods that have both. The methods disagree on it if two put it in opposite orders, each by more than any stated margin, and it's otherwise too close to tell if one is within that margin. Signs are counted likewise. A percentage is null where the mean size is within the margin. Agreement between methods doesn't show that they're right.", "quantities": [{"quantity": "the barrier from the lowest earlier minimum on the surface to the saddle, in eV", "methods_and_checks": [{"for": ["to *Si (a back bond)"], "about": "Plane-wave PAW DFT on slabs in VASP 6.6.1, with no zero-point terms. A learned potential proposed the structures, r²SCAN+rVV10 converged them, and any other method is a single point on those. Where 17 saddles from the same search were set against experiments, mostly for small molecules on silicon and metals, r²SCAN+rVV10's energy from the gas was off by 0.38 eV on average (70% of their mean size), and too low in 16. Against seven measured activation energies of eliminations from silanes, halodisilanes and germanes in the gas, r²SCAN+rVV10 with zero-point terms was off by 0.18 eV on average (8%), and missed our mark on the changes between like reactions (0.28 eV off, or about 100% of their mean size). On those molecules ωB97M-V (7%) and CCSD(T) (5%) met our marks. The highest step of one atom's removal didn't predict the measured activation energies of eight whole etches of Si and SiO₂, and missed our mark. Three of those, all by halogens or their atoms, had a stage for which no path to a stable product was found, and the other five were off by 0.8 eV on average (about 80%). These checks, and any counts of repeated searches, are from calculations in our DFT code, another code. The quickest 26 of 28 steps that were searched afresh in both codes had the same sort of outcome, though in one a search found only a part of the path. Their r²SCAN+rVV10 barriers and other energies differed by a mean 0.018 eV (under 2%), and by at most 0.05 eV but for two reaction energies (0.13 and 0.28 eV), whose searches probably found different products. The other 2 weren't compared. RPBE has no dispersion term, so can put a state that dispersion binds, as it does a large adsorbed molecule, far too high. The methods' agreement is therefore also counted without it. A value “on a cluster” is a hybrid's on the slab, corrected to the named method on a cluster that is cut from it, and so isn't independent of that hybrid's."}, {"for": ["to *SiH (a dimer bond)"], "about": "Plane-wave PAW DFT on slabs in VASP 6.6.1, with no zero-point terms. A learned potential proposed the structures, r²SCAN+rVV10 converged them, and any other method is a single point on those. Where 17 saddles from the same search were set against experiments, mostly for small molecules on silicon and metals, r²SCAN+rVV10's energy from the gas was off by 0.38 eV on average (70% of their mean size), and too low in 16. Against seven measured activation energies of eliminations from silanes, halodisilanes and germanes in the gas, r²SCAN+rVV10 with zero-point terms was off by 0.18 eV on average (8%), and missed our mark on the changes between like reactions (0.28 eV off, or about 100% of their mean size). On those molecules ωB97M-V (7%) and CCSD(T) (5%) met our marks. The highest step of one atom's removal didn't predict the measured activation energies of eight whole etches of Si and SiO₂, and missed our mark. Three of those, all by halogens or their atoms, had a stage for which no path to a stable product was found, and the other five were off by 0.8 eV on average (about 80%). These checks, and any counts of repeated searches, are from calculations in our DFT code, another code. The quickest 26 of 28 steps that were searched afresh in both codes had the same sort of outcome, though in one a search found only a part of the path. Their r²SCAN+rVV10 barriers and other energies differed by a mean 0.018 eV (under 2%), and by at most 0.05 eV but for two reaction energies (0.13 and 0.28 eV), whose searches probably found different products. The other 2 weren't compared. RPBE has no dispersion term, so can put a state that dispersion binds, as it does a large adsorbed molecule, far too high. The methods' agreement is therefore also counted without it."}], "members": [{"member": "to *Si (a back bond)", "r²SCAN+rVV10": 1.84, "HSE06-D3(BJ)": 1.95, "rev-vdW-DF2": 1.77, "RPBE": 2.16, "ωB97M-V on a cluster": 2.01}, {"member": "to *SiH (a dimer bond)", "note": "A proton is held on the way by the surface's own N, so the surface helps this path as a base or a relay would. ", "r²SCAN+rVV10": 1.16, "HSE06-D3(BJ)": 1.35, "rev-vdW-DF2": 1.09, "RPBE": 1.43}], "agreement": {"margin": 0.03, "all methods but RPBE and ωB97M-V on a cluster": {"on_each_member's_sign": {"agree": 2, "disagree": 0}, "on_each_pair's_order": {"agree": 1, "disagree": 0}}, "all methods": {"on_each_member's_sign": {"agree": 2, "disagree": 0}, "on_each_pair's_order": {"agree": 1, "disagree": 0}}, "HSE06-D3(BJ) against r²SCAN+rVV10": {"on_each_member's_sign": {"agree": 2, "disagree": 0}, "on_each_pair's_order": {"agree": 1, "disagree": 0}, "mean_difference": 0.15, "mean_absolute_difference_as_percent_of_the_mean_size": 10.0, "mean_absolute_difference_in_changes_between_members_as_percent_of_their_mean_size": 11.8}, "rev-vdW-DF2 against r²SCAN+rVV10": {"on_each_member's_sign": {"agree": 2, "disagree": 0}, "on_each_pair's_order": {"agree": 1, "disagree": 0}, "mean_difference": -0.07, "mean_absolute_difference_as_percent_of_the_mean_size": 4.7, "mean_absolute_difference_in_changes_between_members_as_percent_of_their_mean_size": 0.0}, "RPBE against r²SCAN+rVV10": {"on_each_member's_sign": {"agree": 2, "disagree": 0}, "on_each_pair's_order": {"agree": 1, "disagree": 0}, "mean_difference": 0.295, "mean_absolute_difference_as_percent_of_the_mean_size": 19.7, "mean_absolute_difference_in_changes_between_members_as_percent_of_their_mean_size": 7.4}}}, {"quantity": "the largest rise on the whole way from the reactants to the products, any desorption included, in eV", "methods_and_checks": [{"for": ["to *Si (a back bond)"], "about": "Plane-wave PAW DFT on slabs in VASP 6.6.1, with no zero-point terms. A learned potential proposed the structures, r²SCAN+rVV10 converged them, and any other method is a single point on those. Where 17 saddles from the same search were set against experiments, mostly for small molecules on silicon and metals, r²SCAN+rVV10's energy from the gas was off by 0.38 eV on average (70% of their mean size), and too low in 16. Against seven measured activation energies of eliminations from silanes, halodisilanes and germanes in the gas, r²SCAN+rVV10 with zero-point terms was off by 0.18 eV on average (8%), and missed our mark on the changes between like reactions (0.28 eV off, or about 100% of their mean size). On those molecules ωB97M-V (7%) and CCSD(T) (5%) met our marks. The highest step of one atom's removal didn't predict the measured activation energies of eight whole etches of Si and SiO₂, and missed our mark. Three of those, all by halogens or their atoms, had a stage for which no path to a stable product was found, and the other five were off by 0.8 eV on average (about 80%). These checks, and any counts of repeated searches, are from calculations in our DFT code, another code. The quickest 26 of 28 steps that were searched afresh in both codes had the same sort of outcome, though in one a search found only a part of the path. Their r²SCAN+rVV10 barriers and other energies differed by a mean 0.018 eV (under 2%), and by at most 0.05 eV but for two reaction energies (0.13 and 0.28 eV), whose searches probably found different products. The other 2 weren't compared. RPBE has no dispersion term, so can put a state that dispersion binds, as it does a large adsorbed molecule, far too high. The methods' agreement is therefore also counted without it. A value “on a cluster” is a hybrid's on the slab, corrected to the named method on a cluster that is cut from it, and so isn't independent of that hybrid's."}, {"for": ["to *SiH (a dimer bond)"], "about": "Plane-wave PAW DFT on slabs in VASP 6.6.1, with no zero-point terms. A learned potential proposed the structures, r²SCAN+rVV10 converged them, and any other method is a single point on those. Where 17 saddles from the same search were set against experiments, mostly for small molecules on silicon and metals, r²SCAN+rVV10's energy from the gas was off by 0.38 eV on average (70% of their mean size), and too low in 16. Against seven measured activation energies of eliminations from silanes, halodisilanes and germanes in the gas, r²SCAN+rVV10 with zero-point terms was off by 0.18 eV on average (8%), and missed our mark on the changes between like reactions (0.28 eV off, or about 100% of their mean size). On those molecules ωB97M-V (7%) and CCSD(T) (5%) met our marks. The highest step of one atom's removal didn't predict the measured activation energies of eight whole etches of Si and SiO₂, and missed our mark. Three of those, all by halogens or their atoms, had a stage for which no path to a stable product was found, and the other five were off by 0.8 eV on average (about 80%). These checks, and any counts of repeated searches, are from calculations in our DFT code, another code. The quickest 26 of 28 steps that were searched afresh in both codes had the same sort of outcome, though in one a search found only a part of the path. Their r²SCAN+rVV10 barriers and other energies differed by a mean 0.018 eV (under 2%), and by at most 0.05 eV but for two reaction energies (0.13 and 0.28 eV), whose searches probably found different products. The other 2 weren't compared. RPBE has no dispersion term, so can put a state that dispersion binds, as it does a large adsorbed molecule, far too high. The methods' agreement is therefore also counted without it."}], "members": [{"member": "to *Si (a back bond)", "r²SCAN+rVV10": 1.84, "HSE06-D3(BJ)": 1.95, "rev-vdW-DF2": 1.77, "RPBE": 2.16, "ωB97M-V on a cluster": 2.01}, {"member": "to *SiH (a dimer bond)", "note": "A proton is held on the way by the surface's own N, so the surface helps this path as a base or a relay would. ", "r²SCAN+rVV10": 1.16, "HSE06-D3(BJ)": 1.35, "rev-vdW-DF2": 1.09, "RPBE": 1.43}], "agreement": {"margin": 0.03, "all methods but RPBE and ωB97M-V on a cluster": {"on_each_member's_sign": {"agree": 2, "disagree": 0}, "on_each_pair's_order": {"agree": 1, "disagree": 0}}, "all methods": {"on_each_member's_sign": {"agree": 2, "disagree": 0}, "on_each_pair's_order": {"agree": 1, "disagree": 0}}, "HSE06-D3(BJ) against r²SCAN+rVV10": {"on_each_member's_sign": {"agree": 2, "disagree": 0}, "on_each_pair's_order": {"agree": 1, "disagree": 0}, "mean_difference": 0.15, "mean_absolute_difference_as_percent_of_the_mean_size": 10.0, "mean_absolute_difference_in_changes_between_members_as_percent_of_their_mean_size": 11.8}, "rev-vdW-DF2 against r²SCAN+rVV10": {"on_each_member's_sign": {"agree": 2, "disagree": 0}, "on_each_pair's_order": {"agree": 1, "disagree": 0}, "mean_difference": -0.07, "mean_absolute_difference_as_percent_of_the_mean_size": 4.7, "mean_absolute_difference_in_changes_between_members_as_percent_of_their_mean_size": 0.0}, "RPBE against r²SCAN+rVV10": {"on_each_member's_sign": {"agree": 2, "disagree": 0}, "on_each_pair's_order": {"agree": 1, "disagree": 0}, "mean_difference": 0.295, "mean_absolute_difference_as_percent_of_the_mean_size": 19.7, "mean_absolute_difference_in_changes_between_members_as_percent_of_their_mean_size": 7.4}}}, {"quantity": "the saddle's energy from the gas, in eV", "methods_and_checks": [{"for": ["to *Si (a back bond)"], "about": "Plane-wave PAW DFT on slabs in VASP 6.6.1, with no zero-point terms. A learned potential proposed the structures, r²SCAN+rVV10 converged them, and any other method is a single point on those. Where 17 saddles from the same search were set against experiments, mostly for small molecules on silicon and metals, r²SCAN+rVV10's energy from the gas was off by 0.38 eV on average (70% of their mean size), and too low in 16. Against seven measured activation energies of eliminations from silanes, halodisilanes and germanes in the gas, r²SCAN+rVV10 with zero-point terms was off by 0.18 eV on average (8%), and missed our mark on the changes between like reactions (0.28 eV off, or about 100% of their mean size). On those molecules ωB97M-V (7%) and CCSD(T) (5%) met our marks. The highest step of one atom's removal didn't predict the measured activation energies of eight whole etches of Si and SiO₂, and missed our mark. Three of those, all by halogens or their atoms, had a stage for which no path to a stable product was found, and the other five were off by 0.8 eV on average (about 80%). These checks, and any counts of repeated searches, are from calculations in our DFT code, another code. The quickest 26 of 28 steps that were searched afresh in both codes had the same sort of outcome, though in one a search found only a part of the path. Their r²SCAN+rVV10 barriers and other energies differed by a mean 0.018 eV (under 2%), and by at most 0.05 eV but for two reaction energies (0.13 and 0.28 eV), whose searches probably found different products. The other 2 weren't compared. RPBE has no dispersion term, so can put a state that dispersion binds, as it does a large adsorbed molecule, far too high. The methods' agreement is therefore also counted without it. A value “on a cluster” is a hybrid's on the slab, corrected to the named method on a cluster that is cut from it, and so isn't independent of that hybrid's."}, {"for": ["to *SiH (a dimer bond)"], "about": "Plane-wave PAW DFT on slabs in VASP 6.6.1, with no zero-point terms. A learned potential proposed the structures, r²SCAN+rVV10 converged them, and any other method is a single point on those. Where 17 saddles from the same search were set against experiments, mostly for small molecules on silicon and metals, r²SCAN+rVV10's energy from the gas was off by 0.38 eV on average (70% of their mean size), and too low in 16. Against seven measured activation energies of eliminations from silanes, halodisilanes and germanes in the gas, r²SCAN+rVV10 with zero-point terms was off by 0.18 eV on average (8%), and missed our mark on the changes between like reactions (0.28 eV off, or about 100% of their mean size). On those molecules ωB97M-V (7%) and CCSD(T) (5%) met our marks. The highest step of one atom's removal didn't predict the measured activation energies of eight whole etches of Si and SiO₂, and missed our mark. Three of those, all by halogens or their atoms, had a stage for which no path to a stable product was found, and the other five were off by 0.8 eV on average (about 80%). These checks, and any counts of repeated searches, are from calculations in our DFT code, another code. The quickest 26 of 28 steps that were searched afresh in both codes had the same sort of outcome, though in one a search found only a part of the path. Their r²SCAN+rVV10 barriers and other energies differed by a mean 0.018 eV (under 2%), and by at most 0.05 eV but for two reaction energies (0.13 and 0.28 eV), whose searches probably found different products. The other 2 weren't compared. RPBE has no dispersion term, so can put a state that dispersion binds, as it does a large adsorbed molecule, far too high. The methods' agreement is therefore also counted without it."}], "members": [{"member": "to *Si (a back bond)", "r²SCAN+rVV10": 0.66, "HSE06-D3(BJ)": 0.85, "rev-vdW-DF2": 0.67, "RPBE": 1.86, "ωB97M-V on a cluster": 0.94}, {"member": "to *SiH (a dimer bond)", "note": "A proton is held on the way by the surface's own N, so the surface helps this path as a base or a relay would. ", "r²SCAN+rVV10": 0.0, "HSE06-D3(BJ)": 0.26, "rev-vdW-DF2": -0.01, "RPBE": 1.07}], "agreement": {"margin": 0.03, "all methods but RPBE and ωB97M-V on a cluster": {"on_each_member's_sign": {"agree": 1, "disagree": 0, "too_close_to_tell": 1}, "on_each_pair's_order": {"agree": 1, "disagree": 0}}, "all methods": {"on_each_member's_sign": {"agree": 1, "disagree": 0, "too_close_to_tell": 1}, "on_each_pair's_order": {"agree": 1, "disagree": 0}}, "HSE06-D3(BJ) against r²SCAN+rVV10": {"on_each_member's_sign": {"agree": 1, "disagree": 0, "too_close_to_tell": 1}, "on_each_pair's_order": {"agree": 1, "disagree": 0}, "mean_difference": 0.225, "mean_absolute_difference_as_percent_of_the_mean_size": 68.2, "mean_absolute_difference_in_changes_between_members_as_percent_of_their_mean_size": 10.6}, "rev-vdW-DF2 against r²SCAN+rVV10": {"on_each_member's_sign": {"agree": 1, "disagree": 0, "too_close_to_tell": 1}, "on_each_pair's_order": {"agree": 1, "disagree": 0}, "mean_difference": 0.0, "mean_absolute_difference_as_percent_of_the_mean_size": 3.0, "mean_absolute_difference_in_changes_between_members_as_percent_of_their_mean_size": 3.0}, "RPBE against r²SCAN+rVV10": {"on_each_member's_sign": {"agree": 1, "disagree": 0, "too_close_to_tell": 1}, "on_each_pair's_order": {"agree": 1, "disagree": 0}, "mean_difference": 1.14, "mean_absolute_difference_as_percent_of_the_mean_size": 343.9, "mean_absolute_difference_in_changes_between_members_as_percent_of_their_mean_size": 19.7}}}, {"quantity": "the adsorption energy, in eV", "methods_and_checks": [{"for": ["to *Si (a back bond)"], "about": "Plane-wave PAW DFT on slabs in VASP 6.6.1, with no zero-point terms. A learned potential proposed the structures, r²SCAN+rVV10 converged them, and any other method is a single point on those. Where 17 saddles from the same search were set against experiments, mostly for small molecules on silicon and metals, r²SCAN+rVV10's energy from the gas was off by 0.38 eV on average (70% of their mean size), and too low in 16. Against seven measured activation energies of eliminations from silanes, halodisilanes and germanes in the gas, r²SCAN+rVV10 with zero-point terms was off by 0.18 eV on average (8%), and missed our mark on the changes between like reactions (0.28 eV off, or about 100% of their mean size). On those molecules ωB97M-V (7%) and CCSD(T) (5%) met our marks. The highest step of one atom's removal didn't predict the measured activation energies of eight whole etches of Si and SiO₂, and missed our mark. Three of those, all by halogens or their atoms, had a stage for which no path to a stable product was found, and the other five were off by 0.8 eV on average (about 80%). These checks, and any counts of repeated searches, are from calculations in our DFT code, another code. The quickest 26 of 28 steps that were searched afresh in both codes had the same sort of outcome, though in one a search found only a part of the path. Their r²SCAN+rVV10 barriers and other energies differed by a mean 0.018 eV (under 2%), and by at most 0.05 eV but for two reaction energies (0.13 and 0.28 eV), whose searches probably found different products. The other 2 weren't compared. RPBE has no dispersion term, so can put a state that dispersion binds, as it does a large adsorbed molecule, far too high. The methods' agreement is therefore also counted without it. A value “on a cluster” is a hybrid's on the slab, corrected to the named method on a cluster that is cut from it, and so isn't independent of that hybrid's."}, {"for": ["to *SiH (a dimer bond)"], "about": "Plane-wave PAW DFT on slabs in VASP 6.6.1, with no zero-point terms. A learned potential proposed the structures, r²SCAN+rVV10 converged them, and any other method is a single point on those. Where 17 saddles from the same search were set against experiments, mostly for small molecules on silicon and metals, r²SCAN+rVV10's energy from the gas was off by 0.38 eV on average (70% of their mean size), and too low in 16. Against seven measured activation energies of eliminations from silanes, halodisilanes and germanes in the gas, r²SCAN+rVV10 with zero-point terms was off by 0.18 eV on average (8%), and missed our mark on the changes between like reactions (0.28 eV off, or about 100% of their mean size). On those molecules ωB97M-V (7%) and CCSD(T) (5%) met our marks. The highest step of one atom's removal didn't predict the measured activation energies of eight whole etches of Si and SiO₂, and missed our mark. Three of those, all by halogens or their atoms, had a stage for which no path to a stable product was found, and the other five were off by 0.8 eV on average (about 80%). These checks, and any counts of repeated searches, are from calculations in our DFT code, another code. The quickest 26 of 28 steps that were searched afresh in both codes had the same sort of outcome, though in one a search found only a part of the path. Their r²SCAN+rVV10 barriers and other energies differed by a mean 0.018 eV (under 2%), and by at most 0.05 eV but for two reaction energies (0.13 and 0.28 eV), whose searches probably found different products. The other 2 weren't compared. RPBE has no dispersion term, so can put a state that dispersion binds, as it does a large adsorbed molecule, far too high. The methods' agreement is therefore also counted without it."}], "members": [{"member": "to *Si (a back bond)", "r²SCAN+rVV10": -1.17, "HSE06-D3(BJ)": -1.1, "rev-vdW-DF2": -1.1, "RPBE": -0.3, "ωB97M-V on a cluster": -1.07}, {"member": "to *SiH (a dimer bond)", "r²SCAN+rVV10": -1.16, "HSE06-D3(BJ)": -1.09, "rev-vdW-DF2": -1.1, "RPBE": -0.36}], "agreement": {"margin": 0.03, "all methods but RPBE and ωB97M-V on a cluster": {"on_each_member's_sign": {"agree": 2, "disagree": 0}, "on_each_pair's_order": {"agree": 0, "disagree": 0, "too_close_to_tell": 1}}, "all methods": {"on_each_member's_sign": {"agree": 2, "disagree": 0}, "on_each_pair's_order": {"agree": 0, "disagree": 0, "too_close_to_tell": 1}}, "HSE06-D3(BJ) against r²SCAN+rVV10": {"on_each_member's_sign": {"agree": 2, "disagree": 0}, "on_each_pair's_order": {"agree": 0, "disagree": 0, "too_close_to_tell": 1}, "mean_difference": 0.07, "mean_absolute_difference_as_percent_of_the_mean_size": 6.0, "mean_absolute_difference_in_changes_between_members_as_percent_of_their_mean_size": null}, "rev-vdW-DF2 against r²SCAN+rVV10": {"on_each_member's_sign": {"agree": 2, "disagree": 0}, "on_each_pair's_order": {"agree": 0, "disagree": 0, "too_close_to_tell": 1}, "mean_difference": 0.065, "mean_absolute_difference_as_percent_of_the_mean_size": 5.6, "mean_absolute_difference_in_changes_between_members_as_percent_of_their_mean_size": null}, "RPBE against r²SCAN+rVV10": {"on_each_member's_sign": {"agree": 2, "disagree": 0}, "on_each_pair's_order": {"agree": 0, "disagree": 0, "too_close_to_tell": 1}, "mean_difference": 0.835, "mean_absolute_difference_as_percent_of_the_mean_size": 71.7, "mean_absolute_difference_in_changes_between_members_as_percent_of_their_mean_size": null}}}, {"quantity": "the reaction energy, in eV", "methods_and_checks": [{"for": ["to *Si (a back bond)"], "about": "Plane-wave PAW DFT on slabs in VASP 6.6.1, with no zero-point terms. A learned potential proposed the structures, r²SCAN+rVV10 converged them, and any other method is a single point on those. Where 17 saddles from the same search were set against experiments, mostly for small molecules on silicon and metals, r²SCAN+rVV10's energy from the gas was off by 0.38 eV on average (70% of their mean size), and too low in 16. Against seven measured activation energies of eliminations from silanes, halodisilanes and germanes in the gas, r²SCAN+rVV10 with zero-point terms was off by 0.18 eV on average (8%), and missed our mark on the changes between like reactions (0.28 eV off, or about 100% of their mean size). On those molecules ωB97M-V (7%) and CCSD(T) (5%) met our marks. The highest step of one atom's removal didn't predict the measured activation energies of eight whole etches of Si and SiO₂, and missed our mark. Three of those, all by halogens or their atoms, had a stage for which no path to a stable product was found, and the other five were off by 0.8 eV on average (about 80%). These checks, and any counts of repeated searches, are from calculations in our DFT code, another code. The quickest 26 of 28 steps that were searched afresh in both codes had the same sort of outcome, though in one a search found only a part of the path. Their r²SCAN+rVV10 barriers and other energies differed by a mean 0.018 eV (under 2%), and by at most 0.05 eV but for two reaction energies (0.13 and 0.28 eV), whose searches probably found different products. The other 2 weren't compared. RPBE has no dispersion term, so can put a state that dispersion binds, as it does a large adsorbed molecule, far too high. The methods' agreement is therefore also counted without it. A value “on a cluster” is a hybrid's on the slab, corrected to the named method on a cluster that is cut from it, and so isn't independent of that hybrid's."}, {"for": ["to *SiH (a dimer bond)"], "about": "Plane-wave PAW DFT on slabs in VASP 6.6.1, with no zero-point terms. A learned potential proposed the structures, r²SCAN+rVV10 converged them, and any other method is a single point on those. Where 17 saddles from the same search were set against experiments, mostly for small molecules on silicon and metals, r²SCAN+rVV10's energy from the gas was off by 0.38 eV on average (70% of their mean size), and too low in 16. Against seven measured activation energies of eliminations from silanes, halodisilanes and germanes in the gas, r²SCAN+rVV10 with zero-point terms was off by 0.18 eV on average (8%), and missed our mark on the changes between like reactions (0.28 eV off, or about 100% of their mean size). On those molecules ωB97M-V (7%) and CCSD(T) (5%) met our marks. The highest step of one atom's removal didn't predict the measured activation energies of eight whole etches of Si and SiO₂, and missed our mark. Three of those, all by halogens or their atoms, had a stage for which no path to a stable product was found, and the other five were off by 0.8 eV on average (about 80%). These checks, and any counts of repeated searches, are from calculations in our DFT code, another code. The quickest 26 of 28 steps that were searched afresh in both codes had the same sort of outcome, though in one a search found only a part of the path. Their r²SCAN+rVV10 barriers and other energies differed by a mean 0.018 eV (under 2%), and by at most 0.05 eV but for two reaction energies (0.13 and 0.28 eV), whose searches probably found different products. The other 2 weren't compared. RPBE has no dispersion term, so can put a state that dispersion binds, as it does a large adsorbed molecule, far too high. The methods' agreement is therefore also counted without it."}], "members": [{"member": "to *Si (a back bond)", "note": "It's to the lowest product found, which is at another bond or site than the path. The path's own is -0.39 eV in r²SCAN+rVV10.", "r²SCAN+rVV10": -0.53, "HSE06-D3(BJ)": -0.33, "rev-vdW-DF2": -0.43, "RPBE": 0.15}, {"member": "to *SiH (a dimer bond)", "r²SCAN+rVV10": -1.05, "HSE06-D3(BJ)": -0.9, "rev-vdW-DF2": -0.9, "RPBE": -0.25}], "agreement": {"margin": 0.03, "all methods but RPBE": {"on_each_member's_sign": {"agree": 2, "disagree": 0}, "on_each_pair's_order": {"agree": 1, "disagree": 0}}, "all methods": {"on_each_member's_sign": {"agree": 1, "disagree": 1}, "on_each_pair's_order": {"agree": 1, "disagree": 0}}, "HSE06-D3(BJ) against r²SCAN+rVV10": {"on_each_member's_sign": {"agree": 2, "disagree": 0}, "on_each_pair's_order": {"agree": 1, "disagree": 0}, "mean_difference": 0.175, "mean_absolute_difference_as_percent_of_the_mean_size": 22.2, "mean_absolute_difference_in_changes_between_members_as_percent_of_their_mean_size": 9.6}, "rev-vdW-DF2 against r²SCAN+rVV10": {"on_each_member's_sign": {"agree": 2, "disagree": 0}, "on_each_pair's_order": {"agree": 1, "disagree": 0}, "mean_difference": 0.125, "mean_absolute_difference_as_percent_of_the_mean_size": 15.8, "mean_absolute_difference_in_changes_between_members_as_percent_of_their_mean_size": 9.6}, "RPBE against r²SCAN+rVV10": {"on_each_member's_sign": {"agree": 1, "disagree": 1}, "on_each_pair's_order": {"agree": 1, "disagree": 0}, "mean_difference": 0.74, "mean_absolute_difference_as_percent_of_the_mean_size": 93.7, "mean_absolute_difference_in_changes_between_members_as_percent_of_their_mean_size": 23.1}}}]}